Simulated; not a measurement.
{"formula": "Pr3Sn", "space_group": "Pm-3m", "property": "relaxed structure and formation energy", "method": {"name": "r²SCAN", "program": "our DFT code", "known_error": "On compounds of trivalent lanthanides with 4f in the core in our tests, it missed measured volumes by 1.5% and five formation enthalpies by 0.1 eV per atom on average. Its competing phases and elements may have used one too. Put on one zero, their energies agreed within 0.13 meV per atom in nine of ten, but about one magnetic run in fifty ended in another state."}, "notes": ["A learned potential took the relaxation's first steps, and DFT finished it. No distortion of lower symmetry was looked for, except any that an order of spins or orbitals brings, so the crystal may be unstable against one.", "The values with spin–orbit coupling rest on a further run, with no atom moved. All the others leave it out. The coupling's change in the states at the Fermi level is from a coarse mesh of k-points, which in our tests left it up to 0.06 per eV per atom off.", "The hull is built from a list of measured and predicted phases of these elements, in the same method. Most of those were relaxed by a learned potential and then loosely by DFT, which in a few left the potential's cell as it was.", "The states at the Fermi level are averaged over about 0.1 eV.", "The formation energy is relative to double hcp Pr and grey Sn.", "Pr is calculated as trivalent, with its 4f electrons held in the core, so their moment and levels are left out. Its PAW file is pslibrary's, regenerated with an added f projector that was set by agreement with VASP.", "Holding 4f in the core leaves false steps in formation energy from one lanthanide to the next. The energy above the hull mostly cancels these steps. r²SCAN puts grey tin, the reference for Sn, about 0.1 eV per atom too far below white tin, the metal (against the real difference in Mehl et al., arXiv:2010.07168). So a metal's formation energy can be about 0.1 eV too high for each Sn atom, as our fit to measured intermetallics also finds, with a wide scatter. That changes its energy above the hull only where elemental Sn is a competing phase. A frozen 4f shell overstates the lanthanides' contraction. In our r²SCAN tests against measured cells, insulators' volumes were typically 2% too large with Pr or Nd and 1 to 2% too small with Dy to Tm, against 0.5% too large with Y, La or Lu.", "Its values with spin–orbit coupling are our DFT code's without it, plus the changes that VASP finds in r²SCAN, since our DFT code can't add it with our PAW files that hold 4f electrons in the core."], "caution": "Some of these results are doubtful; see the notes after them.", "structure": {"cell": {"a": 4.991}, "sites": [["Pr", "3c", 0, 0.5, 0.5], ["Sn", "1a", 0, 0, 0]], "relaxed_in": "r²SCAN", "before_relaxation": {"source": "a measured one from the Crystallography Open Database", "space_group": "Pm-3m", "cell": {"a": 4.99}, "sites": [["Pr", "3c", 0, 0.5, 0.5], ["Sn", "1a", 0, 0, 0]]}}, "values": {"formation_energy_eV_per_atom": -0.513, "energy_above_hull_meV_per_atom": 26, "band_gap_eV": 0.0, "states_at_fermi_level_per_eV_per_atom": 1.24, "unenhanced_sommerfeld_coefficient_mJ_per_K2_per_mol_of_atoms": 2.91, "density_g_per_cm3": 7.23, "volume_Å3_per_atom": 31.09, "magnetic_order_without_4f_moments": "none", "kind_of_order_is_decided_in_this_method": false, "formation_energy_with_spin_orbit_eV_per_atom": -0.513, "band_gap_with_spin_orbit_eV": 0.0, "states_at_fermi_level_with_spin_orbit_per_eV_per_atom": 1.22, "dimensions_of_bonding": 3, "is_polar": false, "nearest_neighbours_Å": {"Pr–Pr": 3.53, "Pr–Sn": 3.53}, "neighbours": {"Pr": "8 Pr at 3.53 Å and 4 Sn at 3.53 Å [cuboctahedron]", "Sn": "12 Pr at 3.53 Å [cuboctahedron]"}, "lowest_mixture_of_other_formulas": [{"formula": "Pr5Sn3", "space_group": "I4/mcm", "share_of_atoms": 0.667, "formation_energy_eV_per_atom": -0.809, "structure_is_from": "the Materials Project"}, {"formula": "Pr", "share_of_atoms": 0.333}], "energy_above_that_mixture_meV_per_atom": 26}, "measured": ["Measured at an unlisted temperature: a = 4.990 Å (Monatshefte für Chemie 99, 716, 1968; COD 1538089). The relaxed volume is 0.1% larger.", "Measured: volume 31.06 Å³/atom (diffraction)."], "notes_on_the_results": {"notes": ["Learned potentials relaxed some other structures of this formula and put them higher, and DFT didn't calculate them, so one may still be lower. The nearest is in space group I4/mmm, and is estimated to lie about 35 meV per atom higher.", "The relaxed crystal is itself among the listed phases, one from the Materials Project, and the Materials Project or the COD lists a sample in its space group.", "Weak moments appear on a coarse mesh of k-points, but not on the finest. A rougher run with a net moment of 1 μB held in the primitive cell lay 6.5 meV per atom lower, so a state with moments probably lies lower. In the run that had moments, the largest on an atom was 0.21 μB."]}, "run_times": {"relaxation_and_ground_state": ["Our DFT code, r²SCAN single point, 14 runs: from 6 s (4 atoms, 256 k-points, light settings) to 54 s (8 atoms, 128 k-points, spin-polarised, light settings) on 4 vCPUs, summing to 5.3 min.", "Our DFT code, r²SCAN relaxation, 2 runs (4 atoms, 500 k-points, spin-polarised, 4 steps): 15 to 24 s each on 4 vCPUs.", "Our DFT code, r²SCAN relaxation, 3 runs (4 atoms, 13×13×13 k-mesh, 4 steps): from 7 s to 24 s (spin-polarised) on 16 vCPUs (AMD EPYC), summing to 53 s.", "Our DFT code, r²SCAN single point with band energies (4 atoms, 500 k-points, bands at 100 k-points): 14 s on 4 vCPUs (Intel Xeon)."]}}